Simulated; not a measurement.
{"formula": "ErRu2Ge2", "space_group": "I4/mmm", "property": "Bader charges", "method": {"name": "r²SCAN, with Bader's analysis of the density", "program": "our DFT code", "known_error": "In our tests on ten compounds of lanthanides with 4f in the core, our DFT code's charge on the lanthanide was 0.03 to 0.08 e higher than VASP's, and no other element's differed by more."}, "notes": ["A Bader charge is not an oxidation state: in a salt it's usually smaller, and in an alloy it also counts how the atoms share the space.", "Our own script averages the atoms' charges, and gives any maximum of the density on a bond between two like atoms of a non-metal or metalloid to those atoms.", "Electrons between the atoms, as in an electride, count as an atom's unless the density has a maximum there.", "The remaining notes are on the crystal's structure and ground state.", "Er is calculated as trivalent, with its 4f electrons held in the core, so their moment and levels are left out. Its PAW file is pslibrary's, regenerated with an added f projector that was set by agreement with VASP."], "structure": {"cell": {"a": 4.23, "c": 9.722}, "sites": [["Er", "2a", 0, 0, 0], ["Ru", "4d", 0, 0.5, 0.25], ["Ge", "4e", 0, 0, 0.3698]], "relaxed_in": "r²SCAN", "starting_structure": "a calculated one from the Materials Project"}, "values": {"mean_charges_e": {"Er": 1.73, "Ru": -0.68, "Ge": -0.19}, "mean_basin_volumes_Å3": {"Er": 16.0, "Ru": 18.9, "Ge": 16.6}}, "ground_state": {"method": "r²SCAN", "program": "our DFT code", "energy_above_hull_meV_per_atom": 0, "magnetic_order_without_4f_moments": "none"}, "run_times": {"this_property": ["Our DFT code, r²SCAN single point with Bader charges (5 atoms, 1,125 k-points): 14 s on 4 vCPUs (AMD EPYC)."]}}